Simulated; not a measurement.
{"formula": "CaPd2Zn10", "space_group": "Fmmm", "property": "electric field gradients and quadrupole couplings", "method": {"name": "r²SCAN", "program": "our DFT code", "known_error": "In our tests on 74 crystals, 83 quadrupole couplings of various elements lay typically 10% from the measured ones, and within 25% four times in five, though small ones can be far off."}, "notes": ["The gradients are for atoms at rest. Vzz is the tensor's principal value of largest size. A coupling is the size of eQVzz/h, for the isotope's tabulated quadrupole moment Q (Stone, IAEA, INDC(NDS)-0833, 2021). A site's number counts its element's sites in the structure's order.", "The gradient at Pd is what is left of large parts that cancel. In our repeats of gradients over 0.3 × 10²¹ V/m² that passed our other checks, our DFT code's and VASP's sizes differed by over a quarter at 3 of 36 sites of Pd and 12 of 55 of Pt."], "caution": "Some of these results are doubtful; see the notes after them.", "values": {"sites": {"Ca": {"Vzz_1e21_V_per_m2": -1.56, "asymmetry": 0.43, "isotope": "43Ca", "quadrupole_coupling_size_MHz": 1.54, "highest_NQR_line_MHz": 0.324}, "Pd": {"Vzz_1e21_V_per_m2": -7.55, "asymmetry": 0.1, "isotope": "105Pd", "quadrupole_coupling_size_MHz": 121, "highest_NQR_line_MHz": 36.1}, "Zn1": {"Vzz_1e21_V_per_m2": -1.82, "asymmetry": 0.37, "Vzz_axis": "at 36° to its shortest bond (to Zn)", "isotope": "67Zn", "quadrupole_coupling_size_MHz": 5.37, "highest_NQR_line_MHz": 1.57}, "Zn2": {"Vzz_1e21_V_per_m2": -4.27, "asymmetry": 0.5, "Vzz_axis": "at 34° to its shortest bond (to Zn)", "isotope": "67Zn", "quadrupole_coupling_size_MHz": 12.6, "highest_NQR_line_MHz": 3.62}, "Zn3": {"Vzz_1e21_V_per_m2": -3.51, "asymmetry": 0.41, "Vzz_axis": "at 74° to its shortest bond (to Zn)", "isotope": "67Zn", "quadrupole_coupling_size_MHz": 10.4, "highest_NQR_line_MHz": 3.02}}}, "structure": {"cell": {"a": 5.358, "b": 12.388, "c": 12.326}, "sites": [["Ca", "4a", 0, 0, 0], ["Pd", "8d", 0.25, 0, 0.25], ["Zn", "8e", 0.25, 0.25, 0], ["Zn", "16m", 0, 0.111, 0.3902], ["Zn", "16m", 0, 0.1728, 0.1788]], "relaxed_in": "r²SCAN", "starting_structure": "a calculated one from the Alexandria database"}, "ground_state": {"method": "r²SCAN", "program": "our DFT code", "energy_above_hull_meV_per_atom": 64, "magnetic_order": "none"}, "notes_on_the_results": {"notes": ["At Zn1, a coarser mesh of k-points changes the gradient by 9%.", "At Ca and Pd, a coarser mesh of k-points may change the gradient by up to a quarter, or by 0.04 × 10²¹ V/m² where it is small."]}, "run_times": {"this_property": ["Our DFT code, r²SCAN single point with electric field gradients, 2 runs (13 atoms): 15 s (500 k-points) and 28 s (1,215 k-points) on 16 vCPUs (AMD EPYC)."]}}